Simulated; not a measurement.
{"formula": "La2MgAu3Zn4", "space_group": "P-4m2", "property": "orbital make-up of the electronic states", "method": {"name": "r²SCAN, with Löwdin's projections of the states", "program": "our DFT code", "known_error": "In our tests on 61 crystals, our DFT code and VASP agreed within 0.05 eV on a centre and 1 point on a share nine times in ten, but another choice of orbitals often changes a share by 10 to 60% of itself, and typically moves a centre by 0.1 eV, or by 0.3 for an early metal's d and 0.7 for a metal's p."}, "notes": ["Our DFT code projects the states on free atoms' orbitals, made orthogonal by Löwdin's method, and our own script averages over energy, so counts and shares are approximate.", "A shell's centre is the mean energy of the middle 80% of its filled states, over all its element's atoms, and its marks are the means around their 10% and 90% points. Its count includes its share of the bonds, so a formally empty shell has one too.", "In our tests against measurement (in arXiv:1505.05245 and arXiv:2007.11150), r²SCAN put the d states of Zn and Cd 1.6 to 3.2 eV too high.", "Energies are from the Fermi level, and states are counted down to −12 eV, or −17 for La 5d and Zn 3d. A shell may have gaps between its marks, so its centre is a mean and needn't be a level. Weight in a distant band can pull a mark far out, and the centre too.", "Densities of states are of both spins, and are converged to about 5%, except beside narrow peaks and in dips. Those at the Fermi level are averaged over about 0.1 eV, so beside a steep edge they take in its tail.", "The d shell of La is wide enough to take in part of the neighbours' states, so its weight in the filled states and at the Fermi level can be too high.", "The f shell of La is empty in the free atom, so its count is mixed in from other states, and its weight in the filled states and at the Fermi level depends much on the projection.", "These states are calculated without spin–orbit coupling, which would split Au 5d."], "caution": "Some of these results are doubtful; see the notes after them.", "values": {"filled_shells": {"La 5d": {"electrons_per_atom": 2.5, "centre_eV": -2.28, "lower_mark_eV": -6.2, "upper_mark_eV": -0.2}, "La 4f": {"electrons_per_atom": 0.2, "centre_eV": -1.78, "lower_mark_eV": -5.5, "upper_mark_eV": -0.1}, "Au 5d": {"electrons_per_atom": 9.7, "centre_eV": -5.0, "lower_mark_eV": -6.4, "upper_mark_eV": -4.1}, "Zn 3d": {"electrons_per_atom": 10.0, "centre_eV": -7.48, "lower_mark_eV": -7.7, "upper_mark_eV": -6.8}}, "states_at_the_fermi_level_per_eV_per_atom": 0.59, "mean_states_per_eV_per_atom_in_ranges_from_the_fermi_level": {"−1.5 to 0 eV": 0.45, "−0.3 to 0 eV": 0.61, "0 to 0.3 eV": 0.65, "0 to 1.5 eV": 0.52}, "shares_at_the_fermi_level_percent": {"La 5d": 41, "La 4f": 5, "Au 5d": 4, "Zn 3d": 1, "the rest": 50}, "states_at_the_fermi_level_per_eV_per_atom_of_its_element": {"La 5d": 1.2, "La 4f": 0.14, "Au 5d": 0.077, "Zn 3d": 0.008}}, "structure": {"cell": {"a": 4.221, "c": 11.734}, "sites": [["La", "2g", 0, 0.5, 0.2598], ["Mg", "1a", 0, 0, 0], ["Au", "1b", 0.5, 0.5, 0], ["Au", "2g", 0, 0.5, 0.6354], ["Zn", "1c", 0.5, 0.5, 0.5], ["Zn", "1d", 0, 0, 0.5], ["Zn", "2g", 0, 0.5, 0.8575]], "relaxed_in": "r²SCAN", "starting_structure": "a calculated one from the Alexandria database"}, "ground_state": {"method": "r²SCAN", "program": "our DFT code", "energy_above_hull_meV_per_atom": 45, "magnetic_order": "none"}, "notes_on_the_results": {"notes": ["Within 1.5 eV of the Fermi level the density of states, per eV and atom and averaged over about 0.1 eV, is highest (0.74) at +0.35 eV. It stays above half of that from −1.28 to +1.08 eV. Within 1.5 eV of the Fermi level it is lowest (0.25) at +1.20 eV.", "The rest of the states lies in shells that aren't named, such as most elements' outer s, or in no orbital, as between the atoms. At the Fermi level it is so large that the named shells are a poor description. Most metals' empty p shells aren't projected on, so their neighbours' counts and shares take in part of that weight."]}, "run_times": {"this_property": ["Our DFT code, r²SCAN single point with density of states (10 atoms, 243 k-points, 1,536-point k-mesh for the density of states): 35 s on 16 vCPUs (AMD EPYC)."]}}